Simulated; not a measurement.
{"formula": "MgZn7Se8", "space_group": "F-43m", "property": "a dopant's or impurity's charge states, levels and formation energy", "of": {"defect": "Cr on Mg's site"}, "series": ["Guests on Mg's site in MgZn7Se8 (F-43m)", "Cr on Mg's site in different crystals"], "results": {"r²SCAN": {"method": {"name": "r²SCAN supercell at one k-point, searched from several starting structures in PBEsol, corrected for its size, and set against HSE06's band edges, with the energies of the states that are stable or nearly so from a larger supercell of 128 atoms", "program": "VASP 6.6.1 for the supercells and the alignment of the band edges, and our DFT code for the host's permittivities, gap in HSE06 and competing phases, with our own scripts for the search, the relaxations and the size correction", "known_error": "As it's run here, against 45 measured levels of 3d metals on a site (19 in Si or Ge), this method was 0.21 eV off on average, or 17% of the gap (101% at worst), and mostly too high, where guessing mid-gap is 24% off. Any that it didn't find in the gap (8) count as at its edge. That missed our pass mark, since it often mistook the change from one guest to another. As it's run here, 30 levels of 3d metals were 0.19 eV from measured ones on average, or 22% of their mean depth, and mostly too high. Any that it didn't find in the gap (1) count as at its edge. The tests of the method as it's run here weren't blind: the calculation, and our rules for which values count, were refined after results on those cases had been seen, though nothing was fitted to them. With earlier builds and no larger supercell, a blind test passed our mark on 28 levels of Ti to Cu, nearly all in tetrahedral semiconductors, whose depths were 0.18 eV from measured ones on average (21% of the mean depth), though both in gaps of over 3.5 eV were 0.8 eV too high. Formation energies were checked only for 8 interstitial 3d metals in Si, and were 0.43 eV (16%) from measured ones on average, and mostly too low.", "formation_energies": "They are VASP's, all shifted by under 0.01 eV, which is our DFT code's difference from it on single points at a charge of 0, each with its own elements. That is because VASP's PAW files here are lighter."}, "values": {"host_band_gap_in_HSE06_eV": 2.5, "stable_charges": [2, 1, 0, -1], "transition_levels": [{"charges": "+2/+1", "above_valence_band_eV": 0.19, "below_conduction_band_eV": 2.31}, {"charges": "+1/0", "above_valence_band_eV": 0.94, "below_conduction_band_eV": 1.55}, {"charges": "0/-1", "above_valence_band_eV": 2.19, "below_conduction_band_eV": 0.31}], "formation_energy_with_fermi_level_at_valence_band_top_eV": {"+2": -0.35, "+1": -0.16, "0": 0.78, "-1": 2.97}, "formation_energy_with_fermi_level_in_mid_gap_eV": 0.78, "growth_for_these_energies": {"favours_the_defect": "most", "chemical_potentials_from_elements_at_0_K_eV": {"Cr": 0.0, "Mg": -1.47}, "in_equilibrium_with": ["the phases into which the crystal would decompose, in its place", "elemental Cr", "solid ZnSe from the Materials Project", "solid ZnCr₂Se₄ from the Materials Project", "solid MgSe from the Materials Project"]}, "unpaired_electrons": {"+2": 2, "+1": 3, "0": 4, "-1": 5}, "capture_of_a_carrier": {"charge_before": 1, "captures": "electron", "zero_phonon_line_eV": 1.55, "relaxation_energy_eV": 0.26, "mean_phonon_energy_meV": 24, "huang_rhys_factor": 11.0, "classical_barrier_to_nonradiative_capture_eV": 1.57, "emission_peak_if_radiative_eV": 1.29, "emission_width_at_300_K_eV": 0.28}}, "bader_charges": {"method": "Bader's partition of r²SCAN's density in our DFT code, on VASP's structures and spins, in units of e. They are usually much smaller than formal charges.", "by_the_cell's_charge": {"+2": {"guest": 1.27, "atom_that_it_replaces": 1.64, "nearest_neighbours": [{"element": "Se", "count": 4, "mean_charge": -0.77, "in_the_perfect_crystal": -1.04}]}, "+1": {"guest": 1.25, "atom_that_it_replaces": 1.64, "nearest_neighbours": [{"element": "Se", "count": 4, "mean_charge": -0.85, "in_the_perfect_crystal": -1.04}]}, "0": {"guest": 1.11, "atom_that_it_replaces": 1.64, "nearest_neighbours": [{"element": "Se", "count": 4, "mean_charge": -0.91, "in_the_perfect_crystal": -1.04}]}, "−1": {"guest": 0.81, "atom_that_it_replaces": 1.64, "nearest_neighbours": [{"element": "Se", "count": 4, "mean_charge": -0.93, "in_the_perfect_crystal": -1.04}]}}}, "second_code": {"method": "Our DFT code repeated the stable states in r²SCAN as single points on VASP's structures and spins, with its own PAW files and its own energies of the elements. It then searched each for a lower electronic state, with the spin free and the atoms held. The structures, the band edges, any change in a larger supercell and any hydrogen-like estimate are taken from the first calculation, so those aren't checked.", "levels_above_valence_band": {"(+2/+1)": {"VASP_eV": 0.19, "dft_eV": 0.2, "difference_as_percent_of_the_gap": 0.5}, "(+1/0)": {"VASP_eV": 0.94, "dft_eV": 0.96, "difference_as_percent_of_the_gap": 0.6}, "(0/−1)": {"VASP_eV": 2.19, "dft_eV": 2.23, "difference_as_percent_of_the_gap": 1.6}}, "formation_energy_from_the_elements_in_mid_gap": {"VASP_eV": 2.25, "dft_eV": 2.25, "difference_as_percent": 0.0}, "search_by_charge": {"+2": "It found no state more than 0.05 eV lower.", "+1": "It found no state more than 0.05 eV lower.", "0": "It found no state more than 0.05 eV lower.", "−1": "It found no state more than 0.05 eV lower."}}}, "HSE06": {"method": {"name": "HSE06 supercell at one k-point, with the atoms relaxed from where r²SCAN left them after a search in PBEsol, and corrected for its size, with r²SCAN's changes of energy in a larger supercell of 128 atoms", "program": "Our DFT code, after the semilocal runs in VASP 6.6.1, with our own scripts for the search, the relaxations and the size correction", "known_error": "As it's run here, against 45 measured levels of 3d metals on a site (19 in Si or Ge), this method was 0.18 eV off on average, or 16% of the gap (101% at worst), where guessing mid-gap is 24% off. Any that it didn't find in the gap (7) count as at its edge. That missed our pass mark, since it often mistook the change from one guest to another. As it's run here, 30 levels of 3d metals were 0.18 eV from measured ones on average, or 21% of their mean depth. Any that it didn't find in the gap (5) count as at its edge. The tests of the method as it's run here weren't blind: the calculation, and our rules for which values count, were refined after results on those cases had been seen, though nothing was fitted to them."}, "values": {"host_band_gap_eV": 2.5, "stable_charges": [1, 0, -1], "transition_levels": [{"charges": "+1/0", "above_valence_band_eV": 0.57, "below_conduction_band_eV": 1.92}, {"charges": "0/-1", "above_valence_band_eV": 2.31, "below_conduction_band_eV": 0.18}], "capture_of_a_carrier": {"charge_before": 1, "captures": "electron", "zero_phonon_line_eV": 1.92, "relaxation_energy_eV": 0.33, "mean_phonon_energy_meV": 25, "huang_rhys_factor": 13.5, "classical_barrier_to_nonradiative_capture_eV": 1.89, "emission_peak_if_radiative_eV": 1.59, "emission_width_at_300_K_eV": 0.32}}}, "DD-RSH-CAM": {"method": {"name": "DD-RSH-CAM supercell at one k-point, with the atoms relaxed from where r²SCAN left them after a search in PBEsol, and also from where the other hybrid did, and corrected for its size, with r²SCAN's changes of energy in a larger supercell of 128 atoms", "program": "Our DFT code, after the semilocal runs in VASP 6.6.1, with our own scripts for the search, the relaxations and the size correction", "known_error": "As it's run here, against 42 measured levels of 3d metals on a site (19 in Si or Ge), this method was 0.23 eV off on average, or 19% of the gap (89% at worst), where guessing mid-gap is 24% off. Any that it didn't find in the gap (7) count as at its edge. That missed our pass mark, since it often mistook the change from one guest to another. It gave no value for 3 more. As it's run here, 27 levels of 3d metals were 0.44 eV from measured ones on average, or 51% of their mean depth. We count that as a miss. Any that it didn't find in the gap (7) count as at its edge. It gave no value for 3 more, which may be the harder ones. The tests of the method as it's run here weren't blind: the calculation, and our rules for which values count, were refined after results on those cases had been seen, though nothing was fitted to them."}, "values": {"host_band_gap_eV": 3.2, "stable_charges": [1, 0, -1], "transition_levels": [{"charges": "+1/0", "above_valence_band_eV": 0.47, "below_conduction_band_eV": 2.73}, {"charges": "0/-1", "above_valence_band_eV": 2.99, "below_conduction_band_eV": 0.21}], "capture_of_a_carrier": {"charge_before": 1, "captures": "electron", "zero_phonon_line_eV": 2.73, "relaxation_energy_eV": 0.41, "mean_phonon_energy_meV": 26, "huang_rhys_factor": 15.8, "classical_barrier_to_nonradiative_capture_eV": 3.26, "emission_peak_if_radiative_eV": 2.32, "emission_width_at_300_K_eV": 0.36}}}}, "agreement": "The functionals r²SCAN, HSE06 and DD-RSH-CAM agree that this defect can turn positive (a donor level) or negative (an acceptor level), but not on its charges: in r²SCAN it is stable at a charge of +2, +1, 0 and −1; in HSE06 and DD-RSH-CAM at +1, 0 and −1. A level counts here however deep it is, and needn't dope the crystal. Of the levels that can be compared, (+1/0) differs most: r²SCAN, HSE06 and DD-RSH-CAM put it 38%, 23% and 15% of the way up their gaps, and differ by 23% of the gap. These results aren't independent: the hybrids start from r²SCAN's structures and spins, or from each other's, and try no other charge, and r²SCAN takes HSE06's band edges.", "formation_energy_from_the_elements_in_mid_gap": {"about": "The guest comes from its element at 0 K, and any atom that it replaces returns to its own, so no compound limits their chemical potentials. The Fermi level is in the middle of HSE06's gap, and each method has its own lowest charge there. The elements have r²SCAN's structures and magnetic orders in each method, but for weak moments and moves worth under 0.05 eV, and any change that r²SCAN found in a larger supercell is added in each. Unless it's noted otherwise, the r²SCAN and rev-vdW-DF2 values are VASP's, shifted by our DFT code's difference from it on single points in r²SCAN. The HSE06 value comes from the same code and supercells as its levels, with no dispersion forces. The rev-vdW-DF2 value comes from single points in VASP on r²SCAN's structures and spins, at each charge within 0.5 eV of the lowest in r²SCAN. HSE06's and rev-vdW-DF2's formation energies haven't been checked against measurements. HSE06's value rests on elemental Cr, and a hybrid is poorly suited to a magnetic metal.", "r²SCAN": {"program": "VASP, shifted towards our DFT code", "charge": 0, "energy_eV": 2.25}, "HSE06": {"program": "our DFT code", "charge": 0, "energy_eV": 1.68, "by_charge_with_fermi_level_at_valence_band_top_eV": {"+1": 1.11, "0": 1.68, "−1": 3.99}}, "rev-vdW-DF2": {"program": "VASP, shifted towards our DFT code", "charge": 0, "energy_eV": 2.73}, "agreement": {"on_the_sign": "they agree", "spread_eV": 1.05, "spread_as_percent_of_the_mean_size": 47}}, "explaining_quantities": {"about": "These are for the first supercell, and the charges that came out stable, except those whose energy is only an estimate. Each functional relaxes from the last one's structure, and stops once it's predicted to gain under 8 meV more (16 in r²SCAN, after its first step), so distances may be a few hundredths of an Å off its own minimum, or still the last one's. One k-point can split bonds that should be equal, by as much as 6% for a soft centre in a narrow gap, and so a splitting of that size doesn't show a real distortion. A guest's move off its site may be false too. Orbitals are Kohn–Sham ones at the supercell's one k-point, which misses the band edges, and count from that functional's own valence-band top with no correction for the cell's charge, so they aren't transition levels. The nearest atoms needn't all be bonded.", "host_band_edges_on_r²SCAN's_structure_with_the_mean_potentials_aligned": {"r²SCAN": {"valence_band_top_eV": 0.0, "conduction_band_bottom_eV": 1.95}, "HSE06": {"valence_band_top_eV": -0.34, "conduction_band_bottom_eV": 2.16}}, "host_static_permittivity_in_r²SCAN_principal_values": [9.2, 9.2, 9.2], "r²SCAN": {"moments_and_shares": "within VASP's atomic spheres", "nearest_atoms_of_the_replaced_atom_Å": {"Se": [2.52, 2.52, 2.52, 2.52]}, "by_charge": {"+2": {"nearest_atoms_Å": {"Se": [2.38, 2.39, 2.39, 2.39]}, "guest_off_its_site_Å": 0.03, "largest_move_of_a_host_atom_Å": 0.17, "the_cell's_moment_μB": 2, "moment_on_the_guest_μB": 2.4, "highest_filled_orbital": {"eV": -0.21, "percent_on_the_guest": 2}, "lowest_empty_orbital": {"eV": 0.52, "percent_on_the_guest": 62}}, "+1": {"nearest_atoms_Å": {"Se": [2.45, 2.45, 2.45, 2.47]}, "guest_off_its_site_Å": 0.07, "largest_move_of_a_host_atom_Å": 0.12, "the_cell's_moment_μB": 3, "moment_on_the_guest_μB": 2.91, "highest_filled_orbital": {"eV": 0.08, "percent_on_the_guest": 52}, "lowest_empty_orbital": {"eV": 0.81, "percent_on_the_guest": 63}}, "0": {"nearest_atoms_Å": {"Se": [2.49, 2.51, 2.54, 2.54]}, "guest_off_its_site_Å": 0.01, "largest_move_of_a_host_atom_Å": 0.08, "the_cell's_moment_μB": 4, "moment_on_the_guest_μB": 3.36, "highest_filled_orbital": {"eV": 0.87, "percent_on_the_guest": 68}, "lowest_empty_orbital": {"eV": 1.38, "percent_on_the_guest": 75}}, "-1": {"nearest_atoms_Å": {"Se": [2.53, 2.54, 2.54, 2.54]}, "guest_off_its_site_Å": 0.01, "largest_move_of_a_host_atom_Å": 0.04, "the_cell's_moment_μB": 5, "moment_on_the_guest_μB": 3.73, "highest_filled_orbital": {"eV": 2.03, "percent_on_the_guest": 83}, "lowest_empty_orbital": {"eV": 2.82, "percent_on_the_guest": 1}}}}, "HSE06": {"moments_and_shares": "Hirshfeld's and Voronoi's, in our DFT code", "nearest_atoms_of_the_replaced_atom_Å": {"Se": [2.52, 2.52, 2.52, 2.52]}, "by_charge": {"+1": {"nearest_atoms_Å": {"Se": [2.43, 2.43, 2.43, 2.46]}, "guest_off_its_site_Å": 0.08, "largest_move_of_a_host_atom_Å": 0.14, "the_cell's_moment_μB": 3, "moment_on_the_guest_μB": 3.13, "highest_filled_orbital": {"eV": -0.2, "percent_on_the_guest": 1}, "lowest_empty_orbital": {"eV": 1.41, "percent_on_the_guest": 55}}, "0": {"nearest_atoms_Å": {"Se": [2.46, 2.48, 2.52, 2.53]}, "guest_off_its_site_Å": 0.01, "largest_move_of_a_host_atom_Å": 0.1, "the_cell's_moment_μB": 4, "moment_on_the_guest_μB": 3.68, "highest_filled_orbital": {"eV": 0.39, "percent_on_the_guest": 36}, "lowest_empty_orbital": {"eV": 2.46, "percent_on_the_guest": 69}}, "-1": {"nearest_atoms_Å": {"Se": [2.52, 2.53, 2.53, 2.53]}, "guest_off_its_site_Å": 0.01, "largest_move_of_a_host_atom_Å": 0.03, "the_cell's_moment_μB": 5, "moment_on_the_guest_μB": 4.31, "highest_filled_orbital": {"eV": 1.82, "percent_on_the_guest": 69}, "lowest_empty_orbital": {"eV": 3.39, "percent_on_the_guest": 1}}}}, "DD-RSH-CAM": {"moments_and_shares": "Hirshfeld's and Voronoi's, in our DFT code", "nearest_atoms_of_the_replaced_atom_Å": {"Se": [2.51, 2.51, 2.51, 2.51]}, "by_charge": {"+1": {"nearest_atoms_Å": {"Se": [2.42, 2.42, 2.42, 2.46]}, "guest_off_its_site_Å": 0.08, "largest_move_of_a_host_atom_Å": 0.14, "the_cell's_moment_μB": 3, "moment_on_the_guest_μB": 3.16, "highest_filled_orbital": {"eV": -0.21, "percent_on_the_guest": 1}, "lowest_empty_orbital": {"eV": 2.09, "percent_on_the_guest": 58}}, "0": {"nearest_atoms_Å": {"Se": [2.51, 2.52, 2.56, 2.57]}, "guest_off_its_site_Å": 0.01, "largest_move_of_a_host_atom_Å": 0.06, "the_cell's_moment_μB": 4, "moment_on_the_guest_μB": 3.76, "highest_filled_orbital": {"eV": 0.07, "percent_on_the_guest": 12}, "lowest_empty_orbital": {"eV": 3.78, "percent_on_the_guest": 67}}, "-1": {"nearest_atoms_Å": {"Se": [2.55, 2.56, 2.56, 2.56]}, "guest_off_its_site_Å": 0.01, "largest_move_of_a_host_atom_Å": 0.04, "the_cell's_moment_μB": 5, "moment_on_the_guest_μB": 4.44, "highest_filled_orbital": {"eV": 1.61, "percent_on_the_guest": 65}, "lowest_empty_orbital": {"eV": 4.1, "percent_on_the_guest": 1}}}}}, "structure": {"host": {"relaxed_in": "r²SCAN", "relaxed_by": "our DFT code", "cell": {"a": 11.404}, "sites": [["Mg", "4a", 0, 0, 0], ["Zn", "4b", 0.5, 0.5, 0.5], ["Zn", "24g", 0.0001, 0.25, 0.25], ["Se", "16e", 0.128, 0.128, 0.128], ["Se", "16e", 0.6251, 0.6251, 0.6251]], "starting_structure": "an ordered model of a disordered alloy, made by putting other elements into a structure from the Materials Project or the Crystallography Open Database and relaxing it with the learned potential PET-OMat"}, "defect_in_r²SCAN": {"supercell_vectors_Å": [[0.0, 11.404, 0.0], [-11.404, 0.0, 0.0], [0.0, 0.0, 11.404]], "the_16_nearest_atoms_from_the_guest_by_charge_Å": {"+2": [["Se", -1.37, -1.38, 1.38], ["Se", 1.36, -1.42, -1.36], ["Se", -1.42, 1.36, -1.36], ["Se", 1.36, 1.36, 1.42], ["Zn", 0.03, 2.85, -2.85], ["Zn", 2.86, 0.03, -2.85], ["Zn", 2.86, 2.85, -0.03], ["Zn", -0.08, -2.91, -2.86], ["Zn", -2.91, -0.08, -2.86], ["Zn", -2.91, 2.86, 0.09], ["Zn", 2.86, -2.91, 0.09], ["Zn", -0.08, 2.86, 2.91], ["Zn", 2.87, -0.08, 2.91], ["Zn", -2.89, -2.9, -0.04], ["Zn", -2.9, 0.04, 2.9], ["Zn", 0.05, -2.9, 2.9]], "+1": [["Se", 1.46, 1.46, 1.31], ["Se", 1.46, -1.31, -1.47], ["Se", -1.31, 1.46, -1.47], ["Se", -1.43, -1.43, 1.43], ["Zn", 0.0, 2.88, 2.8], ["Zn", 2.88, 0.0, 2.8], ["Zn", 2.88, -2.8, 0.0], ["Zn", -2.8, 2.88, 0.0], ["Zn", 0.0, -2.8, -2.88], ["Zn", -2.8, 0.0, -2.89], ["Zn", 0.06, -2.85, 2.84], ["Zn", -2.85, 0.05, 2.85], ["Zn", -2.85, -2.85, -0.06], ["Zn", 2.92, 2.91, -0.09], ["Zn", 0.09, 2.91, -2.92], ["Zn", 2.92, 0.09, -2.92]], "0": [["Se", 1.42, -1.41, -1.49], ["Se", -1.43, 1.4, -1.51], ["Se", 1.48, 1.44, 1.48], ["Se", -1.46, -1.47, 1.47], ["Zn", -2.82, 2.8, -0.01], ["Zn", 2.81, -2.83, 0.0], ["Zn", 2.84, 2.83, 0.01], ["Zn", 0.0, 2.82, 2.85], ["Zn", -0.04, -2.85, -2.85], ["Zn", 0.03, 2.83, -2.87], ["Zn", -2.85, -2.85, 0.02], ["Zn", 2.85, -0.01, 2.87], ["Zn", -0.02, -2.86, 2.87], ["Zn", -2.86, -0.03, 2.87], ["Zn", 2.86, 0.03, -2.87], ["Zn", -2.86, -0.05, -2.87]], "-1": [["Se", -1.46, -1.46, 1.46], ["Se", 1.47, 1.47, 1.46], ["Se", -1.46, 1.47, -1.47], ["Se", 1.47, -1.46, -1.47], ["Zn", -2.83, -2.83, 0.03], ["Zn", -2.83, -0.03, 2.83], ["Zn", -0.03, -2.84, 2.83], ["Zn", -2.83, 0.03, -2.84], ["Zn", 0.03, -2.83, -2.83], ["Zn", 2.84, 0.03, 2.83], ["Zn", 2.84, -2.83, -0.02], ["Zn", 0.03, 2.84, 2.84], ["Zn", -0.03, 2.83, -2.84], ["Zn", -2.84, 2.84, -0.03], ["Zn", 2.84, 2.83, 0.03], ["Zn", 2.84, -0.03, -2.84]]}}}, "notes": {"on all the methods": ["Charges from +4 to −2 were calculated, in a supercell of 64 atoms whose images lie 11.4 Å apart. There, at one mean-value k-point, away from Γ, VASP relaxed 51 defect structures with PBEsol, and then, with r²SCAN, the best at each charge that the defect held. A relaxation stops, often at its first step in the second functional, once it is predicted to gain under 4 meV more in the first or 8 meV in the second (16 after its first step), and that gain is counted. One that runs out of steps may have up to 50 meV left. The size correction (after Kumagai and Oba) uses a static permittivity of 9.2. Of the structures in PBEsol, 16 began from random distortions, at charges of +2, +1, 0 and −1. Where PBEsol left other forms near the best there, the lowest few were relaxed in r²SCAN too. That stage found no clearly lower state that is counted.", "Only the nearest neighbours are listed, so longer bonds may be left out.", "Every value leaves out spin–orbit coupling, which in r²SCAN narrows the host's gap by 0.12 eV (6%).", "The host was relaxed with its symmetry kept. On a coarser k-mesh that both codes took, VASP's gap with the supercell's PAW files differs from our DFT code's in HSE06 by −0.019 eV (−0.7%), and in DD-RSH-CAM by −0.023 eV (−0.7%).", "DD-RSH-CAM's share of exact exchange comes from the electronic permittivity in r²SCAN, and wasn't made self-consistent. Fitted to the screening in the random-phase approximation on r²SCAN's bands, its inverse range is 1.22 Å⁻¹.", "The search can still miss a lower structure. In 91 settled defects of a random sample, twelve further random starting structures at each charge that they held lowered the least energy at some Fermi level by over 0.1 eV in 11, in r²SCAN's first supercell. The median of those falls was 0.4 eV (17% of the gap), and the largest 1.9 eV. Counting unstable charges too, 27 of 424 states fell by over 0.1 eV. This record's values include no such further random structures.", "To scale any error here, 0.1 eV is 4% of this crystal's gap in HSE06. The tests and other runs of ours that the methods' notes cite mostly used earlier builds of the programs."], "on r²SCAN": ["Aligned by the mean electrostatic potential, HSE06's valence-band top lies 0.34 eV below r²SCAN's, and its conduction-band bottom 0.20 eV above r²SCAN's, whose gap is 1.95 eV with the supercell's settings. Unless it is said below, a deep level stays put while those edges move, so its depth changes by that edge's shift.", "With r²SCAN, VASP also relaxed the states that are stable or nearly so in a larger supercell, of 128 atoms whose images lie 16.1 Å apart, and corrected them likewise. That changed their energies by +0.11 eV at +2, +0.08 eV at +1, 0.00 eV at 0 and +0.02 eV at −1. The results include those changes, while the structures and the relaxation that follows a capture are the first cell's. Any other charge takes the change of the nearest one that was repeated. Counting from the valence-band top, the first cell alone gave (+2/+1) at 0.22 eV; (+1/0) at 1.03 eV; (0/−1) at 2.17 eV.", "At a charge of +2, with two unpaired electrons and 81% of the atoms' spin on one Cr, it has 4 Se at 2.39 Å, where Mg had 4 Se at 2.53 Å. At a charge of +1, with three unpaired electrons and 89% of the atoms' spin on one Cr, it has 4 Se at 2.46 Å, where Mg had 4 Se at 2.53 Å. At a charge of 0, with four unpaired electrons and 95% of the atoms' spin on one Cr, it has 4 Se at 2.49 to 2.54 Å, where Mg had 4 Se at 2.53 Å. At a charge of −1, with five unpaired electrons and 94% of the atoms' spin on one Cr, it has 4 Se at 2.54 Å, where Mg had 4 Se at 2.53 Å.", "These energies put the crystal 8 meV per atom above its competing phases of other formulas, which is within the functional's error, so it is taken as level with them, which narrows the chemical potentials' range or fixes them.", "At a charge of +1 the defect can capture an electron from the conduction-band bottom, which frees 1.55 eV. The atoms then move, by 2.6 amu^½ Å in mass-weighted distance, and give 0.26 eV to phonons, so the emission peaks at 1.29 eV. Of that relaxation, 0.08 eV is the correction for the cell's size, mostly for the ions' polarisation beyond it. The motion and its forces are only those within the cell. By the forces that set off that motion, the phonons' mean energy is 24 meV, and so the Huang–Rhys factor is 11. That makes the band 0.19 eV wide at half its height in the cold, and 0.28 eV at 300 K. The two states' parabolas cross 1.6 eV up, which is the classical barrier to capture without light. Any error in HSE06's gap passes into these energies. Stiff modes rule the phonons' mean energy, so the Huang–Rhys factor is a lower bound. This isn't the light of a transition within Cr's own d or f shells, which wasn't calculated. In our tests of an earlier version of this method in GaN, emission peaks were 0.15 to 0.9 eV too low, or 4 to 26% of its gap.", "Where Cr has a partly filled d or f shell, its levels are less sure, since r²SCAN misplaces such a shell. That near the valence-band top, and at so high a charge, (+2/+1) may not lie in the gap at all, given the error of the correction for the cell's size.", "No formation energy is given at a charge of +4 or −2, where the spin that lay lowest in PBEsol had some of its charge in a band, so that the one that was kept may be an excited state.", "With the Fermi level less than 0.18 eV above the valence-band top its energy is below zero, so it would form until it had pushed the Fermi level back.", "The level (+2/+1) lies inside r²SCAN's own valence band, and would leave the gap if it moved with that edge to HSE06's. HSE06 often makes so wide a gap too narrow, by a few tenths of an eV or, in the widest, by over 2 eV, so levels may lie further from one edge or both than is given, and one just inside the true gap may be missed. The edges' error also passes into the formation energies of charged states, and of those with a shallow or localised carrier.", "The chemical potentials rest on energies at 0 K in r²SCAN, by our DFT code, of the elements, the host and any competing phases, each relaxed within its symmetry and searched for lower magnetic states in small cells. Those phases were picked from lists of known and predicted crystals by earlier calculations and learned potentials' estimates, so one may have been missed. Unmeasured cells that seem to be only the host with a little of the guest weren't counted."], "on HSE06": ["Our DFT code then relaxed the perfect cell and eight of the defect's structures in HSE06, on the same lattice. The perfect cell's atoms hardly moved. The valence-band top and the gap of 2.50 eV are HSE06's by our DFT code for the crystal's own cell, whose atoms were relaxed likewise, but on a k-mesh and with its symmetry kept. That hardly changed the gap.", "At each structure's end our DFT code searched for a lower electronic state, with the net spin free. The atoms were held in that search, so it can miss a state that is lower only once they have moved. At a charge of +4 it found a state 0.28 eV lower, with a net moment of 0.0 μB, which isn't counted, since a carrier is in a band or a wide orbital there, which gains too much by exchange with itself in so small a cell. At a charge of −2 it found a state 2.87 eV lower, with a net moment of 4.0 μB, which isn't counted, since a carrier is in a band or a wide orbital there, which gains too much by exchange with itself in so small a cell.", "With r²SCAN, VASP also relaxed the states that are stable or nearly so in a larger supercell, of 128 atoms whose images lie 16.1 Å apart, and corrected them likewise. That changed their energies by +0.11 eV at +2, +0.08 eV at +1, 0.00 eV at 0 and +0.02 eV at −1. HSE06 wasn't run in that cell, and its energies at those charges are given the same changes. Any other charge takes the change of the nearest one that was repeated.", "As the Fermi level rises through the gap, the defect's charge goes from +1 to 0, then −1. (+1/0) lies 0.57 eV above the valence-band top and 1.92 eV below the conduction-band bottom. (0/−1) lies 2.31 eV above the valence-band top and 0.18 eV below the conduction-band bottom.", "Counting from the valence-band top, the study from r²SCAN's energies, in the same gap, has (+2/+1) at 0.19 eV; (+1/0) at 0.94 eV; (0/−1) at 2.19 eV.", "At a charge of +1, with three unpaired electrons and 91% of the atoms' spin on one Cr, it has 4 Se at 2.43 to 2.46 Å, where Mg had 4 Se at 2.53 Å. At a charge of 0, with four unpaired electrons and 92% of the atoms' spin on one Cr, it has 4 Se at 2.46 to 2.53 Å, where Mg had 4 Se at 2.53 Å. At a charge of −1, with five unpaired electrons and 86% of the atoms' spin on one Cr, it has 4 Se at 2.53 Å, where Mg had 4 Se at 2.53 Å.", "The defect's own relaxation in HSE06 gained 0.13 eV at +4, 0.02 eV at +2, 0.02 eV at +1, 0.01 eV at 0, 0.01 eV at −1 and 0.03 eV at −2.", "At a charge of +1 the defect can capture an electron from the conduction-band bottom, which frees 1.92 eV. The atoms then move, by 2.7 amu^½ Å in mass-weighted distance, and give 0.33 eV to phonons, so the emission peaks at 1.59 eV. Of that relaxation, 0.08 eV is the correction for the cell's size, mostly for the ions' polarisation beyond it. The motion and its forces are only those within the cell. By the forces that set off that motion, the phonons' mean energy is 25 meV, and so the Huang–Rhys factor is 13. That makes the band 0.21 eV wide at half its height in the cold, and 0.32 eV at 300 K. The two states' parabolas cross 1.9 eV up, which is the classical barrier to capture without light. Any error in HSE06's gap passes into these energies. Stiff modes rule the phonons' mean energy, so the Huang–Rhys factor is a lower bound. This isn't the light of a transition within Cr's own d or f shells, which wasn't calculated. This hybrid's light, as it's calculated here, wasn't checked against measurement.", "Where Cr has a partly filled d or f shell, its levels are less sure, since its starting structures and spins come from semilocal functionals, and a hybrid too can misplace such a shell.", "HSE06 often makes so wide a gap too narrow, by a few tenths of an eV or, in the widest, by over 2 eV, so levels may lie further from one edge or both than is given, and one just inside the true gap may be missed."], "on DD-RSH-CAM": ["Our DFT code then relaxed the perfect cell and nine of the defect's structures in DD-RSH-CAM, on the same lattice. The perfect cell's atoms moved by up to 0.01 Å, which gained 0.02 eV, and the defect's structures were given the same moves beforehand. The valence-band top and the gap of 3.20 eV are DD-RSH-CAM's by our DFT code for the crystal's own cell, whose atoms were relaxed likewise, but on a k-mesh and with its symmetry kept. That hardly changed the gap. DD-RSH-CAM's share of exact exchange falls from 100% at short range to 16% at long range, which is the inverse of the crystal's electronic permittivity, and is half way between at 0.4 Å.", "At each structure's end our DFT code searched for a lower electronic state, with the net spin free. The atoms were held in that search, so it can miss a state that is lower only once they have moved. For the states that count it found none more than 0.03 eV lower.", "At a charge of +2 the defect was also relaxed from the structure and spin that it has in HSE06, which gave no clearly lower state that it holds tightly.", "With r²SCAN, VASP also relaxed the states that are stable or nearly so in a larger supercell, of 128 atoms whose images lie 16.1 Å apart, and corrected them likewise. That changed their energies by +0.11 eV at +2, +0.08 eV at +1, 0.00 eV at 0 and +0.02 eV at −1. DD-RSH-CAM wasn't run in that cell, and its energies at those charges are given the same changes. Any other charge takes the change of the nearest one that was repeated.", "As the Fermi level rises through the gap, the defect's charge goes from +1 to 0, then −1. (+1/0) lies 0.47 eV above the valence-band top and 2.73 eV below the conduction-band bottom. (0/−1) lies 2.99 eV above the valence-band top and 0.21 eV below the conduction-band bottom.", "Counting from the valence-band top, the study from r²SCAN's energies, in HSE06's gap of 2.5 eV, has (+2/+1) at 0.19 eV; (+1/0) at 0.94 eV; (0/−1) at 2.19 eV. That puts (+2/+1) 2.31 eV, (+1/0) 1.55 eV and (0/−1) 0.31 eV below HSE06's conduction-band bottom.", "At a charge of +1, with three unpaired electrons and 92% of the atoms' spin on one Cr, it has 4 Se at 2.42 to 2.46 Å, where Mg had 4 Se at 2.52 Å. At a charge of 0, with four unpaired electrons and 94% of the atoms' spin on one Cr, it has 4 Se at 2.51 to 2.57 Å, where Mg had 4 Se at 2.52 Å. At a charge of −1, with five unpaired electrons and 89% of the atoms' spin on one Cr, it has 4 Se at 2.55 Å, where Mg had 4 Se at 2.52 Å.", "In DD-RSH-CAM some of the charge is in a band at a charge of +4, +2 and −2, so those are left out.", "The defect's own relaxation in DD-RSH-CAM gained 0.01 eV at +1, 0.02 eV at 0 and 0.01 eV at −1.", "At a charge of +1 the defect can capture an electron from the conduction-band bottom, which frees 2.73 eV. The atoms then move, by 3.1 amu^½ Å in mass-weighted distance, and give 0.41 eV to phonons, so the emission peaks at 2.32 eV. Of that relaxation, 0.09 eV is the correction for the cell's size, mostly for the ions' polarisation beyond it. The motion and its forces are only those within the cell. By the forces that set off that motion, the phonons' mean energy is 26 meV, and so the Huang–Rhys factor is 16. That makes the band 0.24 eV wide at half its height in the cold, and 0.36 eV at 300 K. The two states' parabolas cross 3.3 eV up, which is the classical barrier to capture without light. Any error in DD-RSH-CAM's gap passes into these energies. Stiff modes rule the phonons' mean energy, so the Huang–Rhys factor is a lower bound. This isn't the light of a transition within Cr's own d or f shells, which wasn't calculated. This hybrid's light, as it's calculated here, wasn't checked against measurement.", "Where Cr has a partly filled d or f shell, its levels are less sure, since its starting structures and spins come from semilocal functionals, and a hybrid too can misplace such a shell."]}, "run_times": ["HSE06 single point, with a search for lower states, in our DFT code, 2 runs (64 atoms): 665 to 1,274 s each on 8 vCPUs (AMD EPYC, Intel Xeon).", "HSE06 relaxation, with a search for lower states, in our DFT code, 9 runs (64 atoms): 282 to 4,271 s each on 8 vCPUs (AMD EPYC, Intel Xeon).", "HSE06 band edges of the host in our DFT code, 2 runs (16 atoms): 51 to 56 s each on 16 vCPUs (AMD EPYC, Intel Xeon).", "HSE06 relaxation of the host's own cell in our DFT code (16 atoms): 105 s on 8 vCPUs (Intel Xeon).", "DD-RSH-CAM single point, with a search for lower states, in our DFT code, 2 runs (64 atoms): 967 to 3,532 s each on 8 vCPUs (AMD EPYC, Intel Xeon).", "DD-RSH-CAM relaxation, with a search for lower states, in our DFT code, 10 runs (64 atoms): 1,434 to 6,887 s each on 8 vCPUs (AMD EPYC, Intel Xeon).", "DD-RSH-CAM band edges of the host in our DFT code, 2 runs (16 atoms): 73 to 107 s each on 16 vCPUs (AMD EPYC).", "DD-RSH-CAM relaxation of the host's own cell in our DFT code (16 atoms): 224 s on 8 vCPUs (Intel Xeon).", "HSE06 single point of a reference in our DFT code, 2 runs (2 atoms): 15 to 29 s each on 8 vCPUs (AMD EPYC).", "r²SCAN single point, with a search for lower states, in our DFT code, 5 runs (64 atoms): 103 to 487 s each on 8 vCPUs (Intel Xeon).", "r²SCAN single point of a reference in our DFT code, 2 runs (2 atoms): 8 to 9 s each on 8 vCPUs (AMD EPYC, Intel Xeon)."]}